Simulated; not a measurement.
{"formula": "Na2PbPa2O7", "space_group": "Imm2", "property": "spin–orbit splittings at the band edges", "method": {"name": "r²SCAN with spin–orbit coupling", "program": "dft", "known_error": "In our tests on 11 semiconductors with no atom heavier than tellurium, r²SCAN's split-off energies were typically 5% under the measured ones (in Carrier and Wei, arXiv:cond-mat/0403409), while its gaps are usually too narrow, and its spin splittings have had only one test against measurement (Sakano et al., arXiv:1205.3005)."}, "notes": ["The bands, and so the gap, were made self-consistent with spin–orbit coupling, with no atom moved.", "Coordinates of k are in the reciprocal axes of the conventional cell.", "The remaining notes are on the crystal's structure and ground state.", "Few compounds of Pa have been made, so a missing competing phase is likelier than usual.", "Where empty 5f levels set the gap, that in r²SCAN can be far narrower than a hybrid functional's, and we haven't tested it against measurement.", "With spin–orbit coupling a gap in r²SCAN is usually too narrow, so it needn't be nearer the real one than the gap without."], "caution": "Some of these results are doubtful; see the notes after them.", "structure": {"cell": {"a": 4.401, "b": 20.336, "c": 4.382}, "sites": [["Na", "4d", 0, 0.2564, 0], ["Pb", "2a", 0, 0, 0.3783], ["Pa", "4d", 0, 0.3903, 0.4987], ["O", "2b", 0, 0.5, 0.5685], ["O", "4d", 0, 0.0921, 0.0314], ["O", "4d", 0, 0.29, 0.4995], ["O", "4d", 0, 0.3916, 0.002]], "relaxed_in": "r²SCAN", "starting_structure": "a calculated one from the Alexandria database"}, "values": {"r²SCAN_gap_without_the_coupling_eV": 3.54, "r²SCAN_gap_with_the_coupling_eV": 2.82, "valence_top_at": "near k = (0.08, 1, 0)", "conduction_bottom_at": "near k = (0.08, 0.17, 0.5)", "valence_spin_splitting_meV": 210, "valence_spin_splitting_coefficient_α_eV_Å": 0.96, "conduction_spin_splitting_meV": 69, "conduction_spin_splitting_coefficient_α_eV_Å": 0.34}, "ground_state": {"method": "r²SCAN", "program": "dft", "energy_above_hull_meV_per_atom": 68, "magnetic_order": "none"}, "notes_on_the_results": {"notes": ["Without the coupling, the valence edge at Γ has three levels within 113 meV. With it, the second pair of levels there lies 109 meV lower than the first, and the third 229 meV lower. The closest fit to one threefold level has a split-off energy of 155 meV. That doesn't count as a value, since without the coupling another level lies only 143 meV beyond them, and may be among those pairs.", "Without the coupling, the conduction edge isn't a threefold level that lies clear of the other bands, so it gets no split-off energy.", "Spins at the valence edge: the next level's spin isn't opposed to the edge's. The edge and the nearest level with an opposed spin lie 206 meV apart. The edge lies 0.119 Å⁻¹ from the zone-boundary point k = (0, 1, 0), where time reversal makes them meet, and 62 meV higher than the band there. Near that point they part by 2αk, with a linear coefficient α of 0.96 eV Å along [1 0 0], 0.19 along [0 1 0], and next to nothing at right angles to both. The spins keep mostly to one axis, along [0 1 0]. Their component along it makes up 100% of their squared length, with each direction of k weighted by its splitting squared. But the spin–orbit field that splits the branches keeps less to one axis than the spins do, since they follow it more fully along some axes than along others. The field's share, which is the largest α² over the sum of α² along α's three principal axes, is 96%, and counts as the overall share. Rashba's pattern makes up 45% of the spins' squared length, with the same weights.", "Spins at the conduction edge: the band's two branches lie 69 meV apart. The edge lies 0.157 Å⁻¹ from the zone-boundary point k = (0, 0.5, 0.5), where time reversal makes them meet, and 17 meV lower than the band there. Near that point they part by 2αk, with a linear coefficient α of 0.34 eV Å along [1 0 0] and next to nothing across it. The edge's offset is partly in a direction with less splitting, and parts the levels only as 0.119 Å⁻¹ would at the largest α. The spins keep mostly to one axis, along [0 1 0]. Their component along it makes up 100% of their squared length, with each direction of k weighted by its splitting squared. Rashba's pattern makes up 50% of the spins' squared length, with the same weights."]}, "run_times": {"this_property": ["r²SCAN+SOC single point with band energies (12 atoms, 64 k-points, with a search for the band edges over many further k-points): 17 s on 16 vCPUs (AMD EPYC)."]}}